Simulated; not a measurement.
{"formula": "Ta2Ni3Al", "space_group": "P6_3/mmc", "property": "optical response and colour of a metal", "method": {"name": "r²SCAN", "program": "dft", "known_error": "In our tests on 21 metals, its reflectance near 633 nm missed the measured one by 4 percentage points in the median, but by 19 to 28 in copper, TiN and AuAl₂, and in an earlier test by 38 in VN."}, "notes": ["The spectrum is that of independent particles, without local fields or spin–orbit coupling. The free electrons' damping isn't calculated, but taken as 0.1 eV. The transitions between bands are smeared by 0.1 eV, and their lifetimes, which would smooth peaks and dips, are left out.", "A reflectance is a flat surface's at normal incidence, and the colour is that of its mirror reflection in daylight. They and ε are means over polarisations. The film is free-standing and has that mean ε, and the sunlight is AM1.5G. The sphere is far smaller than the wavelength, and a value for a range is a mean over photon energy.", "These are the figures of the magnetic order that is given, and can change much with that order. The plasma energy and colour can be far off if the moments are false.", "The lowest plasmon is taken as the first energy at which ε₁ rises through zero with an ε₂ under 2, or under 5 if that zero is sharp. The strongest peak of energy loss can lie far higher. Over 8 eV ε₁ often grazes zero, so the plasmon can be many eV wide, and another zero could have counted. Its energy hasn't been tested against measurement.", "The remaining notes are on the crystal's structure and ground state.", "The magnetic orders were compared without spin–orbit coupling, which is strong on Ta, and can change which is lowest."], "caution": "The crystal's structure or ground state is in some doubt; see the notes after the results.", "structure": {"cell": {"a": 4.871, "c": 7.722}, "sites": [["Ta", "4f", "1/3", "2/3", 0.0643], ["Ni", "6h", 0.8289, 0.6578, 0.25], ["Al", "2a", 0, 0, 0]], "relaxed_in": "r²SCAN", "starting_structure": "a calculated one from the Alexandria database"}, "values": {"unscreened_plasma_energy_of_free_electrons_eV": 3.31, "least_unscreened_plasma_energy_over_polarisations_eV": 3.07, "polarisation_of_plasmon_and_onset": "along c", "lowest_plasmon_eV": 8.75, "interband_onset_eV": null, "reflectance_percent": {"450 nm": 59, "550 nm": 59, "633 nm": 56, "650 nm": 56}, "permittivity_at_633_nm": {"ε1": 0.53, "ε2": 25}, "interband_ε2": {"0.5 eV": 72, "0.75 eV": 60, "1 eV": 45, "1.25 eV": 37, "1.5 eV": 28, "2 eV": 24, "3 eV": 14, "5 eV": 8.3}, "colour_CIELAB": {"L*": 81, "a*": -1, "b*": -1, "C*": 1}, "sunlight_absorbed_by_an_opaque_piece_percent": 39, "daylight_through_a_10_nm_film_percent": 18, "width_of_hyperbolic_range_eV": 0.0, "absorption_of_a_small_sphere_in_water_um2_per_um3": {"400 to 700 nm": 13, "700 to 1350 nm": 4.5}, "mean_interband_ε2_from_800_to_2500_nm": 47}, "ground_state": {"method": "r²SCAN", "program": "dft", "energy_above_hull_meV_per_atom": 37, "magnetic_order": "ferromagnetic"}, "notes_on_the_results": {"notes": ["The free electrons' plasma energy is 3.31 eV (3.1 across c and 3.7 along c). The plasmon is given for light polarised along c, where the crystal conducts best. That polarisation's ε₁ first rises through zero at 1.73 eV, but with an ε₂ of 17 that is too damped to count as a plasmon. The lowest zero that is sharp, or has little loss, is the plasmon at 8.75 eV.", "For light polarised along c, the ε₂ of the transitions between bands is already over 1 at 0.3 eV, the lowest energy that is looked at, so no onset is given. A clear window, in which it stays under 1 just above the plasmon, is looked for only where the plasmon lies under 5 eV.", "At 633 nm, by axis, ε is −2.2 + 28i across c and 5.9 + 19i along c. Depending on the polarisation, it reflects 60% across c and 48% along c, a contrast of 12 points.", "The absorption of a small sphere of it in water has no strong, clear peak between 0.5 and 5 eV, but rises to 62 μm² per μm³ by 5 eV. The sphere's plasmon needs ε₁ near −3.5 and a small ε₂.", "From 1.73 eV to 2.58 eV, ε₁ is negative for one polarisation and positive for another, and that is the widest of several such stretches. But to count as hyperbolic it has to be larger in size than ε₂ in both, and no such range is 0.05 eV wide. Within that stretch it comes nearest at 2.27 eV, where ε is −5.6 + 23i across c and 6.0 + 26i along c.", "The remaining notes are on the crystal's structure and ground state.", "DFT often gives a metal weak moments that the real one lacks, so this one's may not be real."]}, "run_times": {"this_property": ["r²SCAN single point with independent-particle optics (12 atoms, 700 k-points, 188 bands, k·p interpolation between the k-points, spin-polarised): 3.1 min on 16 vCPUs (Intel Xeon)."]}}